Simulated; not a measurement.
{"reaction": "Mo(OtBu)5 → Mo(OH)(OtBu)4 + Me2C=CH2", "what": "Loss of an alkene from OtBu in pentakis(tert-butoxo)molybdenum, in the gas", "ligands": {"OtBu": "tert-butoxo", "OH": "hydroxo"}, "about": "Each species is calculated as one uncharged molecule in vacuum, in its lowest form found, whatever its form in a real solid, liquid or vapour. Molecules are chosen to fill series, and some have never been made.", "series": ["Loss of an alkene from OtBu in M(OtBu)5, in the gas", "Loss of an alkene from X in MoX5, in the gas"], "method": {"program": "The DFT code, in Gaussian basis sets, with all electrons and scalar relativity (X2C).", "structures": "Shapes, conformers and spins were searched with the learned potential OrbMol-v2. The lowest few of each spin were then relaxed in PBE0-D3(BJ), which also gave the harmonic vibrations. That used x2c-TZVPPall on C and H, and the energies' basis on other atoms.", "energies": "Single points on those structures, each with a search for lower electronic states, in x2c-TZVPPall (quadruple zeta from K on) with added diffuse functions, and with no counterpoise correction. Open shells are unrestricted, and so is a singlet where that lowers it. Each species has the spin that is lowest in ωB97M-V, which is the main method. ωB97M(2) is a double hybrid. Its second-order term can fail badly for a partly filled d shell, above all in the first row.", "thermal_terms": "An ideal gas at 1 bar, of rigid rotors with PBE0-D3(BJ)'s unscaled harmonic vibrations. The entropy of modes under about 100 cm⁻¹ is damped by Grimme's formula. Only one conformer counts, so entropies and free energies of floppy molecules are rough. All the methods share these terms, and the spin–orbit shift.", "charges_and_bond_orders": "Intrinsic charges and spin populations come from the DFT code's own form of intrinsic atomic orbitals, and bond orders are Wiberg–Mayer indices in similar orbitals.", "spin_orbit_coupling": "Its shift is that of self-consistent two-component PBE0, in a triple-zeta basis with spin–orbit core potentials on heavy atoms. A light degenerate radical has its first-order lowering instead, and a free F, Cl or Br atom has its hydride's shift plus that lowering (an atom's from the DFT code's built-in PBE atom)."}, "check_against_measurements": "This kind of step is unchecked, as the check had no such case. On 16 measured enthalpies of reductive elimination (of H2, CH4, SiH4 or a halogen, mostly from groups 13 and 14), ωB97M-V is off by a mean of 11 kJ/mol (3.7%), and passes the marks that were set beforehand.", "check_of_the_search": "Of 139 random reactions that were searched again, with 2.5 times the effort and other random starts, 0 of 263 species and 2 of 32 saddles came out over 4 kJ/mol lower. The largest fall in a barrier was 41 kJ/mol (13%). The reaction enthalpies moved by a mean of 0.1 kJ/mol (0.04%). That leaves out 1 whose repeat hadn't ended.", "products_less_reactants": {"enthalpy_at_298_K_kJ_per_mol": {"ωB97M-V": 55.5, "PBE0-D3(BJ)": 57.2, "r²SCAN-D4": 52.8, "ωB97M(2)": 57.8}, "agreement": "The 4 values agree on its sign. They span 5 kJ/mol, or 9% of ωB97M-V's.", "its_parts_kJ_per_mol": {"ωB97M-V electronic energy": 63.7, "spin–orbit shift": 0.0, "PBE0-D3(BJ) zero-point energy": -9.7, "heating to 298 K": 1.5}, "PBE0-D3(BJ)_entropy_at_298_K_J_per_mol_K": 199, "ωB97M-V_Gibbs_energy_at_1_bar_kJ_per_mol": {"298 K": -4, "500 K": -45, "700 K": -86}, "D3(BJ)_dispersion's_part_of_PBE0's_value_kJ_per_mol": 33.9}, "barrier": {"path": "One step, in the reactant's spin, in which a hydrogen moves from the alkyl group's second carbon to the ligand's donor atom, whose bond to that group breaks. No other mechanism was searched, and one may be faster.", "no_result": "The learned potential OrbMol-v2 found a saddle point, but neither PBE0-D3(BJ) nor ωB97M-V gave one from it that joins these reactants and products. That doesn't show that there is none."}, "species": [{"species": "Mo(OtBu)5", "name": "pentakis(tert-butoxo)molybdenum", "formula": "C20H45MoO5", "spin": "doublet", "⟨S²⟩_in_ωB97M-V": 0.753, "starts_relaxed": {"by the learned potential": 56, "by DFT, until clearly higher": 1}, "in_PBE0-D3(BJ)": {"bonds_to_the_centre": [{"ligand": "OtBu", "count": 1, "distances_Å": {"Mo–O": 1.92}, "bond_order": 0.8, "relaxed_force_constant_N_per_m": 299, "ligand's_intrinsic_charge_e": -0.39}, {"ligand": "OtBu", "count": 2, "distances_Å": {"Mo–O": 1.888}, "bond_order": 0.89, "relaxed_force_constant_N_per_m": 339, "ligand's_intrinsic_charge_e": -0.35}, {"ligand": "OtBu", "count": 1, "distances_Å": {"Mo–O": 1.817}, "bond_order": 1.01, "relaxed_force_constant_N_per_m": 390, "ligand's_intrinsic_charge_e": -0.25}, {"ligand": "OtBu", "count": 1, "distances_Å": {"Mo–O": 1.931}, "bond_order": 0.79, "relaxed_force_constant_N_per_m": 284, "ligand's_intrinsic_charge_e": -0.41}], "angles_degrees": {"O–Mo–O": [86, 89, 95, 96, 116, 119, 124, 169]}, "centre's_charge_e": {"intrinsic": 1.75, "Bader": 2.62}, "centre's_intrinsic_spin_population": 0.88, "dipole_moment_D": 1.94, "highest_filled_level_eV": -5.24, "orbital_gap_eV": 3.4, "zero_point_energy_kJ_per_mol": 1653.1, "entropy_at_298_K_J_per_mol_K": 883, "strongest_harmonic_infrared_bands_[cm⁻¹,km/mol]": [[586, 271], [972, 899], [1201, 421], [1213, 316], [3132, 368]], "atoms_Å": "Mo 0.000 0.000 0.000; C -0.808 -4.085 0.717; C -0.120 -2.847 1.279; C 1.391 -2.994 1.144; C -0.514 -2.651 2.738; O -0.591 -1.751 0.520; H -0.507 -4.981 1.263; H -1.892 -3.981 0.793; H -0.549 -4.216 -0.336; H 1.742 -3.865 1.702; H 1.662 -3.126 0.096; H 1.898 -2.110 1.528; H -1.599 -2.575 2.830; H -0.179 -3.498 3.342; H -0.068 -1.739 3.128; C -3.994 0.755 -1.161; C -3.022 -0.270 -0.589; C -3.526 -0.760 0.759; C -2.844 -1.414 -1.575; O -1.787 0.434 -0.425; H -4.969 0.296 -1.336; H -4.126 1.588 -0.469; H -3.622 1.148 -2.109; H -2.841 -1.494 1.176; H -3.610 0.078 1.453; H -4.513 -1.215 0.649; H -2.145 -2.151 -1.184; H -2.461 -1.031 -2.524; H -3.802 -1.901 -1.767; C 1.277 -0.435 -3.723; C 2.015 -0.507 -2.398; C 2.875 0.721 -2.166; C 2.848 -1.775 -2.309; O 1.028 -0.598 -1.374; H 0.643 -1.314 -3.848; H 1.987 -0.396 -4.550; H 0.647 0.454 -3.763; H 3.393 0.650 -1.209; H 2.265 1.623 -2.154; H 3.619 0.808 -2.958; H 3.340 -1.840 -1.338; H 3.613 -1.778 -3.087; H 2.217 -2.655 -2.439; C 1.964 0.236 3.728; C 1.543 1.024 2.494; C 2.773 1.444 1.704; C 0.711 2.226 2.907; O 0.745 0.125 1.725; H 2.602 0.848 4.369; H 2.520 -0.658 3.441; H 1.090 -0.071 4.303; H 3.347 0.562 1.411; H 2.480 1.993 0.811; H 3.416 2.079 2.316; H -0.194 1.896 3.420; H 1.280 2.865 3.586; H 0.429 2.806 2.033; C -1.386 3.513 -0.049; C -0.175 3.036 -0.845; C 0.911 4.106 -0.810; C -0.577 2.757 -2.288; O 0.377 1.877 -0.248; H -1.808 4.408 -0.510; H -2.147 2.737 -0.019; H -1.102 3.762 0.974; H 1.793 3.776 -1.361; H 1.209 4.311 0.220; H 0.554 5.036 -1.257; H -1.019 3.646 -2.741; H 0.297 2.479 -2.880; H -1.303 1.946 -2.328"}}, {"species": "Mo(OH)(OtBu)4", "name": "tetrakis(tert-butoxo)(hydroxo)molybdenum", "formula": "C16H37MoO5", "spin": "doublet", "⟨S²⟩_in_ωB97M-V": 0.753, "starts_relaxed": {"by the learned potential": 48, "by DFT, until clearly higher": 3}, "in_PBE0-D3(BJ)": {"bonds_to_the_centre": [{"ligand": "OH", "count": 1, "distances_Å": {"Mo–O": 1.905}, "bond_order": 0.88, "relaxed_force_constant_N_per_m": 340, "ligand's_intrinsic_charge_e": -0.39}, {"ligand": "OtBu", "count": 1, "distances_Å": {"Mo–O": 1.904}, "bond_order": 0.85, "relaxed_force_constant_N_per_m": 322, "ligand's_intrinsic_charge_e": -0.36}, {"ligand": "OtBu", "count": 1, "distances_Å": {"Mo–O": 1.816}, "bond_order": 1.02, "relaxed_force_constant_N_per_m": 418, "ligand's_intrinsic_charge_e": -0.25}, {"ligand": "OtBu", "count": 1, "distances_Å": {"Mo–O": 1.933}, "bond_order": 0.77, "relaxed_force_constant_N_per_m": 273, "ligand's_intrinsic_charge_e": -0.42}, {"ligand": "OtBu", "count": 1, "distances_Å": {"Mo–O": 1.883}, "bond_order": 0.9, "relaxed_force_constant_N_per_m": 340, "ligand's_intrinsic_charge_e": -0.34}], "angles_degrees": {"O–Mo–O": [81, 86, 88, 89, 99, 114, 119, 127, 161]}, "centre's_charge_e": {"intrinsic": 1.76, "Bader": 2.61}, "centre's_intrinsic_spin_population": 0.9, "dipole_moment_D": 2.27, "highest_filled_level_eV": -5.49, "orbital_gap_eV": 3.66, "zero_point_energy_kJ_per_mol": 1360.1, "entropy_at_298_K_J_per_mol_K": 792, "strongest_harmonic_infrared_bands_[cm⁻¹,km/mol]": [[976, 842], [1001, 276], [1200, 300], [1212, 319], [3131, 299]], "atoms_Å": "Mo 0.000 0.000 0.000; O -0.433 -1.764 0.574; H 0.382 -2.134 0.935; C -4.058 0.477 -1.025; C -3.017 -0.521 -0.531; C -2.679 -1.508 -1.641; C -3.530 -1.247 0.705; O -1.878 0.252 -0.184; H -4.980 -0.035 -1.307; H -3.682 1.018 -1.895; H -4.290 1.201 -0.242; H -3.572 -2.054 -1.950; H -1.933 -2.226 -1.302; H -2.289 -0.973 -2.510; H -4.436 -1.808 0.465; H -2.775 -1.935 1.079; H -3.772 -0.530 1.491; C 2.148 1.250 -3.105; C 1.341 -0.007 -2.835; C 2.236 -1.181 -2.482; C 0.435 -0.341 -4.006; O 0.483 0.283 -1.727; H 2.758 1.505 -2.238; H 1.483 2.087 -3.320; H 2.807 1.099 -3.962; H 2.899 -1.408 -3.318; H 2.838 -0.955 -1.603; H 1.636 -2.066 -2.266; H -0.157 -1.231 -3.789; H 1.031 -0.531 -4.901; H -0.244 0.488 -4.210; C 3.267 1.337 0.875; C 2.787 0.025 1.481; C 2.332 0.225 2.921; C 3.908 -1.008 1.433; O 1.717 -0.513 0.726; H 2.458 2.065 0.857; H 3.618 1.172 -0.146; H 4.097 1.748 1.454; H 1.983 -0.722 3.337; H 3.156 0.588 3.537; H 1.516 0.945 2.961; H 4.223 -1.182 0.403; H 3.565 -1.955 1.852; H 4.774 -0.668 2.005; C -1.273 3.292 0.081; C -0.767 2.660 1.368; C -1.912 2.215 2.264; C 0.124 3.645 2.113; O 0.079 1.544 1.074; H -1.843 4.196 0.304; H -1.912 2.599 -0.463; H -0.430 3.569 -0.555; H -1.519 1.741 3.166; H -2.514 3.076 2.563; H -2.548 1.504 1.742; H 0.520 3.192 3.023; H -0.443 4.536 2.390; H 0.963 3.951 1.486"}}, {"species": "Me2C=CH2", "name": "isobutene", "formula": "C4H8", "smiles": "C=C(C)C", "spin": "singlet"}], "run_times": ["search over shapes, conformers and spins, with the learned potential OrbMol-v2, 3 runs (12 to 71 atoms): 18 to 1,949 s each on 4 vCPUs (AMD EPYC, Intel Xeon).", "PBE0-D3(BJ) relaxations and vibrations, in the DFT code (71 atoms): 155 s on one H200.", "single points in four functionals, with PBE0's charges and bond orders, in the DFT code (71 atoms): 76 s on one H200.", "PBE0-D3(BJ) relaxations and vibrations, in the DFT code (59 atoms): 3,966 s on 32 vCPUs (AMD EPYC).", "single points in four functionals, with PBE0's charges and bond orders, in the DFT code (59 atoms): 833 s on 32 vCPUs (AMD EPYC).", "PBE0-D3(BJ) relaxations and vibrations, in the DFT code (12 atoms): 16 s on 4 vCPUs (AMD EPYC).", "single points in four functionals, with PBE0's charges and bond orders, in the DFT code (12 atoms): 53 s on 4 vCPUs (AMD EPYC).", "PBE0 single points without and with spin–orbit coupling, in the DFT code (71 atoms): 638 s on 32 vCPUs (AMD EPYC).", "PBE0 single points without and with spin–orbit coupling, in the DFT code (59 atoms): 878 s on 16 vCPUs (AMD EPYC).", "PBE0 single points without and with spin–orbit coupling, in the DFT code (12 atoms): 4 s on 4 vCPUs (AMD EPYC).", "search for the saddle point, with the learned potential OrbMol-v2 (71 atoms): 16,919 s on 4 vCPUs (AMD EPYC).", "PBE0-D3(BJ) saddle search and vibrations, in the DFT code (71 atoms): 454 s on one H200.", "ωB97M-V saddle search, relaxations and vibrations, in the DFT code (71 atoms): 803 s on one H200."]}